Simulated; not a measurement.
{"pair": "Sb–Re", "atomic_numbers": [51, 75], "series": ["Short-range repulsion between Sb and another atom", "Short-range repulsion between Re and another atom"], "about": "The energy of two neutral atoms as they're pushed together, over that of the separate atoms in the same method. It sets how an ion scatters and slows in plasma etching, sputtering and implantation. Each value is that of the lowest electronic state found with the nuclei at rest. A real collision can be too fast to stay in that state, and can eject electrons, and in a solid the neighbours change the last few eV.", "method": "All-electron calculations in PySCF, spin-unrestricted, with scalar relativity (spin-free X2C), Gaussian nuclei, density fitting and no spin–orbit coupling. The basis is Dyall's uncontracted all-electron triple-zeta one, to which we added even-tempered diffuse functions, and d and f functions in its gaps. It has no counterpoise correction. Of the functionals, r²SCAN is the main one, and only ωB97M-V has a term for dispersion.", "search": "At each distance r²SCAN searched the spins and the numbers of filled σ, π, δ and φ orbitals, in the like double-zeta basis, with real orbitals and the symmetry C2v. It moved one electron at a time, tried the neighbouring distances' configurations and orbitals, and tried opposite spins on the two atoms. The other methods ranked up to twelve of its configurations within 2 eV of its lowest, in that basis. Its own lowest few and each of theirs were then run in the triple-zeta basis, where each method gives its lowest. They all start from r²SCAN's orbitals, so they can miss a state that it puts higher or lacks, as where Hartree–Fock would part the two spins further, or slide into another of the same symmetry. No solution's stability was tested, so one may be a saddle point, and too high. For each free atom, up to eight within 2 eV were run in every method. A d-block atom was also run from every high-spin filling of its s and d orbitals, and of their hybrids. Under about 100 eV, Hartree–Fock then made a like search of its own for the pair, and gives the lower of its two results. MP2 and CCSD(T) weren't run on that search's states.", "correlated_methods": "CCSD(T) is unrestricted MP2 in the triple-zeta basis, plus the difference between CCSD(T) and MP2 in the double-zeta one, without its highest empty orbitals. For the pair it's the lowest over the configurations that are lowest in r²SCAN, ωB97M-V or MP2. A run with an amplitude over 0.6 has broken down, and isn't counted, for the pair or for an atom. CCSD(T) also needs the same Hartree–Fock determinant in both bases. So under 100 eV it isn't given where a jump in the difference between their MP2 correlation energies suggests otherwise, as at about 0.2% of points. MP2 and CCSD(T) correlate the outer 42 of the 126 electrons, and are given only at distances where a gap still lies between those and the rest. In MP2 tests of four heavy pairs that freeze shallow shells, that raised the repulsion by up to 4% at 20 to 110 eV, and by up to 16% at a few eV.", "formulas": "ZBL, Kr–C and Molière aren't calculations of this pair. They're the general screened Coulomb formulas that simulators of sputtering and implantation use, with the last two on Firsov's screening length, as in SDTrimSP's manual (Mutzke et al., report IPP 2019-02).", "numerical_checks": "A sample of 89 pairs was searched again, about twice as widely. Atoms with open d shells are the hardest to search, and there is one such atom in 39 of those pairs, and two in 14. Of the sample's 1845 distances, the second search was over 0.05 eV lower at 5 (at worst by 0.08 eV, for Mg–La at 2.2 Å, or 4% of its energy of 2.11 eV), and the first at 4 (at worst by 0.12 eV, for Br–Zr at 2 Å, or 7.1% of its energy of -1.67 eV). At 24 test geometries of 12 pairs, a much finer grid, exact integrals on the same density, and dropping fewer nearly dependent functions each moved r²SCAN's repulsion by at most 0.004 eV, and at most 0.7%.", "lab_check": "This sort of pair hasn't been checked against measurements, which we have only for pairs of noble gases. Pairs of noble gases missed our check against 26 curves of 14 pairs, which were fitted to the scattering of fast beams between 1954 and 1974, and mostly come from one review (Leonas, Sov. Phys. Usp. 15, 266 (1973)). At the middles of those curves, from 0.4 to 78 eV, r²SCAN's closest approach is off by a mean 5.4% (the mark was 5%, the signed mean is +3.7% and the worst 13%), CCSD(T)'s by 5.4% and the ZBL formula's by 9.7%. In its changes between pairs, of a mean 0.61 Å, r²SCAN is off by 21% (the mark was a third), with the right sign in 219 of the 222 over 0.1 Å.", "doubts": ["All the methods lack spin–orbit coupling, which is strong in Re. In rough tests of six pairs with W, Pt, Pb or Bi (smeared r²SCAN without spin, in the double-zeta basis), it raised the repulsion by 8 to 48% at 2 to 5 eV, and moved it by up to 5% near 35 eV, and by at most 0.6% over 200 eV. So the last few eV are probably too low, and the free atom's spin needn't be the real one's.", "Some of these results are doubtful; see the notes after them."], "free_atoms_in_r²SCAN": {"Sb": {"spin": 3, "highest_filled_level_eV": -5.83}, "Re": {"spin": 5, "highest_filled_level_eV": -4.91}}, "energies_eV": [{"distance_Å": 0.4, "r²SCAN": 8341.9, "LDA": 8320.1, "PBE0": 8336.6, "ωB97M-V": 8341.5, "Hartree–Fock": 8351.8, "ZBL": 9207.9, "Kr–C": 8026.6, "Molière": 9725.1}, {"distance_Å": 0.45, "r²SCAN": 5771.3, "LDA": 5754.2, "PBE0": 5767.8, "ωB97M-V": 5771.9, "Hartree–Fock": 5780.2, "MP2": 5778.5, "CCSD(T)": 5779.3, "ZBL": 6485.7, "Kr–C": 5582.3, "Molière": 7026.7}, {"distance_Å": 0.5, "r²SCAN": 4124.8, "LDA": 4110.6, "PBE0": 4122.3, "ωB97M-V": 4125.6, "Hartree–Fock": 4133.2, "ZBL": 4673.4, "Kr–C": 3970.6, "Molière": 5153.5}, {"distance_Å": 0.6, "r²SCAN": 2259.8, "LDA": 2248.6, "PBE0": 2258.3, "ωB97M-V": 2260.8, "Hartree–Fock": 2269.4, "ZBL": 2558.0, "Kr–C": 2118.6, "Molière": 2862.0}, {"distance_Å": 0.7, "r²SCAN": 1293.8, "LDA": 1284.8, "PBE0": 1293.0, "ωB97M-V": 1295.1, "Hartree–Fock": 1303.9, "ZBL": 1476.1, "Kr–C": 1192.1, "Molière": 1637.9}, {"distance_Å": 0.8, "r²SCAN": 762.5, "LDA": 755.3, "PBE0": 762.1, "ωB97M-V": 763.6, "Hartree–Fock": 771.4, "ZBL": 886.2, "Kr–C": 696.4, "Molière": 957.3}, {"distance_Å": 0.9, "r²SCAN": 467.8, "LDA": 461.8, "PBE0": 467.6, "ωB97M-V": 468.7, "Hartree–Fock": 475.7, "ZBL": 549.2, "Kr–C": 417.9, "Molière": 568.5}, {"distance_Å": 1.0, "r²SCAN": 297.2, "LDA": 291.8, "PBE0": 297.0, "ωB97M-V": 298.0, "Hartree–Fock": 304.9, "MP2": 296.0, "CCSD(T)": 298.0, "ZBL": 349.6, "Kr–C": 255.8, "Molière": 341.9}, {"distance_Å": 1.1, "r²SCAN": 192.4, "LDA": 187.5, "PBE0": 192.3, "ωB97M-V": 193.2, "Hartree–Fock": 200.2, "MP2": 191.1, "CCSD(T)": 193.1, "ZBL": 227.8, "Kr–C": 158.8, "Molière": 207.7}, {"distance_Å": 1.2, "r²SCAN": 125.5, "LDA": 121.1, "PBE0": 125.6, "ωB97M-V": 126.3, "Hartree–Fock": 133.3, "MP2": 124.1, "CCSD(T)": 126.2, "ZBL": 151.7, "Kr–C": 99.73, "Molière": 127.2}, {"distance_Å": 1.3, "r²SCAN": 82.4, "LDA": 78.57, "PBE0": 82.58, "ωB97M-V": 83.28, "Hartree–Fock": 90.01, "MP2": 80.94, "CCSD(T)": 82.97, "ZBL": 102.9, "Kr–C": 63.17, "Molière": 78.45}, {"distance_Å": 1.4, "r²SCAN": 54.69, "LDA": 51.25, "PBE0": 54.93, "ωB97M-V": 55.56, "Hartree–Fock": 61.76, "MP2": 53.23, "CCSD(T)": 55.11, "ZBL": 71.05, "Kr–C": 40.3, "Molière": 48.67}, {"distance_Å": 1.5, "r²SCAN": 35.67, "LDA": 32.97, "PBE0": 36.06, "ωB97M-V": 36.71, "Hartree–Fock": 41.71, "MP2": 35.14, "CCSD(T)": 36.37, "ZBL": 49.83, "Kr–C": 25.86, "Molière": 30.35}, {"distance_Å": 1.6, "r²SCAN": 22.86, "LDA": 20.26, "PBE0": 23.12, "ωB97M-V": 23.62, "Hartree–Fock": 28.24, "MP2": 22.33, "CCSD(T)": 23.38, "ZBL": 35.44, "Kr–C": 16.67, "Molière": 19.01}, {"distance_Å": 1.8, "r²SCAN": 7.435, "LDA": 5.133, "PBE0": 7.634, "ωB97M-V": 8.082, "Hartree–Fock": 12.57, "MP2": 7.028, "CCSD(T)": 7.852, "ZBL": 18.59, "Kr–C": 7.014, "Molière": 7.545}, {"distance_Å": 2.0, "r²SCAN": 0.966, "LDA": -1.163, "PBE0": 1.112, "ωB97M-V": 1.559, "Hartree–Fock": 5.264, "MP2": 1.003, "CCSD(T)": 1.327, "ZBL": 10.13, "Kr–C": 2.989, "Molière": 3.032}, {"distance_Å": 2.2, "r²SCAN": -1.444, "LDA": -3.332, "PBE0": -1.247, "ωB97M-V": -0.801, "Hartree–Fock": 2.0, "MP2": -1.296, "CCSD(T)": -1.018, "ZBL": 5.678, "Kr–C": 1.287, "Molière": 1.23}, {"distance_Å": 2.4, "r²SCAN": -2.085, "LDA": -3.618, "PBE0": -1.806, "ωB97M-V": -1.406, "Hartree–Fock": 0.65, "MP2": -0.957, "CCSD(T)": -1.507, "ZBL": 3.252, "Kr–C": 0.559, "Molière": 0.504}], "closest_approach": {"about": "The turning point of a head-on collision with that energy in the centre-of-mass frame, by interpolating each method's energies.", "values": [{"energy_eV": 1, "distance_Å": {"r²SCAN": 1.998, "LDA": 1.907, "PBE0": 2.006, "ωB97M-V": 2.032, "Hartree–Fock": 2.327, "MP2": 2.0, "CCSD(T)": 2.018, "ZBL": 2.841, "Kr–C": 2.26, "Molière": 2.246}, "formulas'_errors_in_%_of_r²SCAN's_distance": {"ZBL": 42.2, "Kr–C": 13.1, "Molière": 12.4}, "of_the_methods_but_Hartree–Fock": {"spread_in_%_of_r²SCAN's_distance": 6.3, "against_ZBL": "all stop the atoms closer together"}}, {"energy_eV": 3, "distance_Å": {"r²SCAN": 1.914, "LDA": 1.849, "PBE0": 1.919, "ωB97M-V": 1.935, "Hartree–Fock": 2.119, "MP2": 1.911, "CCSD(T)": 1.927, "ZBL": 2.429, "Kr–C": 1.999, "Molière": 2.002}, "formulas'_errors_in_%_of_r²SCAN's_distance": {"ZBL": 26.9, "Kr–C": 4.4, "Molière": 4.6}, "of_the_methods_but_Hartree–Fock": {"spread_in_%_of_r²SCAN's_distance": 4.5, "against_ZBL": "all stop the atoms closer together"}}, {"energy_eV": 10, "distance_Å": {"r²SCAN": 1.752, "LDA": 1.716, "PBE0": 1.756, "ωB97M-V": 1.764, "Hartree–Fock": 1.854, "MP2": 1.745, "CCSD(T)": 1.76, "ZBL": 2.004, "Kr–C": 1.718, "Molière": 1.739}, "formulas'_errors_in_%_of_r²SCAN's_distance": {"ZBL": 14.4, "Kr–C": -2.0, "Molière": -0.8}, "of_the_methods_but_Hartree–Fock": {"spread_in_%_of_r²SCAN's_distance": 2.8, "against_ZBL": "all stop the atoms closer together"}}, {"energy_eV": 30, "distance_Å": {"r²SCAN": 1.54, "LDA": 1.52, "PBE0": 1.543, "ωB97M-V": 1.547, "Hartree–Fock": 1.585, "MP2": 1.536, "CCSD(T)": 1.545, "ZBL": 1.65, "Kr–C": 1.466, "Molière": 1.502}, "formulas'_errors_in_%_of_r²SCAN's_distance": {"ZBL": 7.2, "Kr–C": -4.8, "Molière": -2.4}, "of_the_methods_but_Hartree–Fock": {"spread_in_%_of_r²SCAN's_distance": 1.7, "against_ZBL": "all stop the atoms closer together"}}, {"energy_eV": 100, "distance_Å": {"r²SCAN": 1.254, "LDA": 1.244, "PBE0": 1.254, "ωB97M-V": 1.256, "Hartree–Fock": 1.273, "MP2": 1.25, "CCSD(T)": 1.255, "ZBL": 1.308, "Kr–C": 1.199, "Molière": 1.25}, "formulas'_errors_in_%_of_r²SCAN's_distance": {"ZBL": 4.3, "Kr–C": -4.3, "Molière": -0.3}, "of_the_methods_but_Hartree–Fock": {"spread_in_%_of_r²SCAN's_distance": 0.9, "against_ZBL": "all stop the atoms closer together"}}, {"energy_eV": 300, "distance_Å": {"r²SCAN": 0.998, "LDA": 0.994, "PBE0": 0.998, "ωB97M-V": 0.998, "Hartree–Fock": 1.004, "ZBL": 1.035, "Kr–C": 0.967, "Molière": 1.026}, "formulas'_errors_in_%_of_r²SCAN's_distance": {"ZBL": 3.7, "Kr–C": -3.1, "Molière": 2.8}, "of_the_methods_but_Hartree–Fock": {"spread_in_%_of_r²SCAN's_distance": 0.5, "against_ZBL": "all stop the atoms closer together"}}, {"energy_eV": 1000, "distance_Å": {"r²SCAN": 0.748, "LDA": 0.746, "PBE0": 0.748, "ωB97M-V": 0.748, "Hartree–Fock": 0.75, "ZBL": 0.776, "Kr–C": 0.732, "Molière": 0.792}, "formulas'_errors_in_%_of_r²SCAN's_distance": {"ZBL": 3.7, "Kr–C": -2.1, "Molière": 5.9}, "of_the_methods_but_Hartree–Fock": {"spread_in_%_of_r²SCAN's_distance": 0.2, "against_ZBL": "all stop the atoms closer together"}}, {"energy_eV": 3000, "distance_Å": {"r²SCAN": 0.551, "LDA": 0.551, "PBE0": 0.551, "ωB97M-V": 0.552, "Hartree–Fock": 0.552, "ZBL": 0.573, "Kr–C": 0.543, "Molière": 0.592}, "formulas'_errors_in_%_of_r²SCAN's_distance": {"ZBL": 3.8, "Kr–C": -1.5, "Molière": 7.3}, "of_the_methods_but_Hartree–Fock": {"spread_in_%_of_r²SCAN's_distance": 0.1, "against_ZBL": "all stop the atoms closer together"}}]}, "momentum_transfer_cross_section": {"about": "The classical scattering integral of 1 − cos θ over the impact area, at that energy in the centre-of-mass frame, by our own quadrature. A calculated curve counts only where it's positive, so the pair's attraction is left out. The nuclear stopping is the energy that the moving atom loses to one at rest, integrated over the impact area, and so is that area times half its loss in a head-on collision. It's for the elements' mean masses, and leaves out electronic stopping.", "values": [{"energy_eV": 100, "area_Å²": {"r²SCAN": 5.68, "LDA": 5.59, "PBE0": 5.69, "ωB97M-V": 5.71, "MP2": 5.64, "CCSD(T)": 5.7, "ZBL": 6.16, "Kr–C": 5.09, "Molière": 5.46}, "formulas'_errors_in_%_of_r²SCAN's_area": {"ZBL": 8.4, "Kr–C": -10.4, "Molière": -3.9}, "nuclear_stopping": {"Sb on Re": {"energy_in_the_laboratory_eV": 165, "eV_Å²": {"r²SCAN": 449.0, "ZBL": 487.0}}, "Re on Sb": {"energy_in_the_laboratory_eV": 253, "eV_Å²": {"r²SCAN": 687.0, "ZBL": 745.0}}}}, {"energy_eV": 300, "area_Å²": {"r²SCAN": 3.68, "LDA": 3.65, "PBE0": 3.68, "ωB97M-V": 3.68, "ZBL": 3.92, "Kr–C": 3.39, "Molière": 3.77}, "formulas'_errors_in_%_of_r²SCAN's_area": {"ZBL": 6.6, "Kr–C": -7.8, "Molière": 2.4}, "nuclear_stopping": {"Sb on Re": {"energy_in_the_laboratory_eV": 496, "eV_Å²": {"r²SCAN": 873.0, "ZBL": 931.0}}, "Re on Sb": {"energy_in_the_laboratory_eV": 759, "eV_Å²": {"r²SCAN": 1330.0, "ZBL": 1420.0}}}}, {"energy_eV": 1000, "area_Å²": {"r²SCAN": 2.11, "LDA": 2.1, "PBE0": 2.11, "ωB97M-V": 2.11, "ZBL": 2.26, "Kr–C": 2.01, "Molière": 2.32}, "formulas'_errors_in_%_of_r²SCAN's_area": {"ZBL": 7.3, "Kr–C": -4.7, "Molière": 10.1}, "nuclear_stopping": {"Sb on Re": {"energy_in_the_laboratory_eV": 1654, "eV_Å²": {"r²SCAN": 1670.0, "ZBL": 1790.0}}, "Re on Sb": {"energy_in_the_laboratory_eV": 2529, "eV_Å²": {"r²SCAN": 2550.0, "ZBL": 2740.0}}}}, {"energy_eV": 3000, "area_Å²": {"r²SCAN": 1.19, "LDA": 1.19, "PBE0": 1.19, "ωB97M-V": 1.19, "ZBL": 1.28, "Kr–C": 1.15, "Molière": 1.36}, "formulas'_errors_in_%_of_r²SCAN's_area": {"ZBL": 7.3, "Kr–C": -3.6, "Molière": 14.2}, "nuclear_stopping": {"Sb on Re": {"energy_in_the_laboratory_eV": 4962, "eV_Å²": {"r²SCAN": 2820.0, "ZBL": 3030.0}}, "Re on Sb": {"energy_in_the_laboratory_eV": 7588, "eV_Å²": {"r²SCAN": 4320.0, "ZBL": 4630.0}}}}]}, "electronic_states": {"about": "In r²SCAN. The screening is the energy as a share of the bare nuclei's repulsion. The spin is the excess of electrons with one spin over those with the other, or 2S. Where S² is well over S(S + 1), the determinant mixes several spin states, and its spin needn't be the true ground state's. Other methods' spins are given where their lowest configuration's differs. A dipole is positive if the second atom's end is. The next configuration's energy is over the lowest's, and is given only where one that was run lies within 1 eV. It has to differ in its numbers of σ, π, δ or φ electrons, or of doubly filled orbitals.", "values": [{"distance_Å": 0.4, "screening": 0.0606, "electrons": "43 σ, 52 π, 24 δ, 7 φ", "spin": 2, "S²": 2.01, "highest_filled_level_eV": -5.39, "dipole_D": 1.75, "next_configuration_eV": 0.42, "starts_tried": 17}, {"distance_Å": 0.45, "screening": 0.0472, "electrons": "44 σ, 52 π, 24 δ, 6 φ", "spin": 0, "S²": 1.15, "highest_filled_level_eV": -5.15, "dipole_D": 2.04, "spin_in_other_methods": {"LDA": 2, "PBE0": 2, "ωB97M-V": 2, "MP2": 2, "CCSD(T)": 2}, "next_configuration_eV": 0.85, "starts_tried": 20}, {"distance_Å": 0.5, "screening": 0.0374, "electrons": "45 σ, 52 π, 24 δ, 5 φ", "spin": 2, "S²": 2.0, "highest_filled_level_eV": -5.09, "dipole_D": 4.55, "starts_tried": 18}, {"distance_Å": 0.6, "screening": 0.0246, "electrons": "46 σ, 52 π, 24 δ, 4 φ", "spin": 0, "S²": 0.0, "highest_filled_level_eV": -5.55, "dipole_D": -0.67, "starts_tried": 8}, {"distance_Å": 0.7, "screening": 0.0164, "electrons": "46 σ, 52 π, 24 δ, 4 φ", "spin": 0, "S²": 0.0, "highest_filled_level_eV": -5.18, "dipole_D": -1.63, "starts_tried": 7}, {"distance_Å": 0.8, "screening": 0.0111, "electrons": "46 σ, 52 π, 24 δ, 4 φ", "spin": 0, "S²": 0.0, "highest_filled_level_eV": -5.14, "dipole_D": -1.61, "starts_tried": 7}, {"distance_Å": 0.9, "screening": 0.00764, "electrons": "46 σ, 52 π, 24 δ, 4 φ", "spin": 0, "S²": 0.0, "highest_filled_level_eV": -5.24, "dipole_D": -1.1, "starts_tried": 7}, {"distance_Å": 1.0, "screening": 0.0054, "electrons": "46 σ, 52 π, 24 δ, 4 φ", "spin": 0, "S²": 0.0, "highest_filled_level_eV": -5.26, "dipole_D": -0.6, "starts_tried": 7}, {"distance_Å": 1.1, "screening": 0.00384, "electrons": "46 σ, 52 π, 24 δ, 4 φ", "spin": 0, "S²": 0.0, "highest_filled_level_eV": -5.18, "dipole_D": -0.33, "starts_tried": 7}, {"distance_Å": 1.2, "screening": 0.00273, "electrons": "46 σ, 52 π, 24 δ, 4 φ", "spin": 0, "S²": 0.0, "highest_filled_level_eV": -5.09, "dipole_D": -0.25, "starts_tried": 27}, {"distance_Å": 1.3, "screening": 0.00194, "electrons": "46 σ, 52 π, 24 δ, 4 φ", "spin": 0, "S²": 0.0, "highest_filled_level_eV": -5.01, "dipole_D": -0.36, "starts_tried": 30}, {"distance_Å": 1.4, "screening": 0.00139, "electrons": "46 σ, 52 π, 24 δ, 4 φ", "spin": 0, "S²": 0.0, "highest_filled_level_eV": -4.51, "dipole_D": -0.69, "spin_in_other_methods": {"Hartree–Fock": 2}, "next_configuration_eV": 0.38, "starts_tried": 35}, {"distance_Å": 1.5, "screening": 0.000971, "electrons": "47 σ, 52 π, 23 δ, 4 φ", "spin": 2, "S²": 2.02, "highest_filled_level_eV": -4.82, "dipole_D": -0.83, "spin_in_other_methods": {"Hartree–Fock": 6}, "starts_tried": 31}, {"distance_Å": 1.6, "screening": 0.000664, "electrons": "47 σ, 52 π, 23 δ, 4 φ", "spin": 2, "S²": 2.02, "highest_filled_level_eV": -4.5, "dipole_D": -0.36, "spin_in_other_methods": {"Hartree–Fock": 6}, "next_configuration_eV": 0.1, "starts_tried": 40}, {"distance_Å": 1.8, "screening": 0.000243, "electrons": "48 σ, 52 π, 22 δ, 4 φ", "spin": 0, "S²": 1.01, "highest_filled_level_eV": -5.36, "dipole_D": 0.72, "spin_in_other_methods": {"LDA": 2, "PBE0": 2, "ωB97M-V": 2, "Hartree–Fock": 2, "CCSD(T)": 2}, "next_configuration_eV": 0.61, "starts_tried": 33}, {"distance_Å": 2.0, "screening": 3.51e-05, "electrons": "48 σ, 52 π, 22 δ, 4 φ", "spin": 2, "S²": 2.15, "highest_filled_level_eV": -4.42, "dipole_D": 0.89, "spin_in_other_methods": {"Hartree–Fock": 4, "MP2": 0}, "next_configuration_eV": 0.41, "starts_tried": 40}, {"distance_Å": 2.2, "screening": -5.77e-05, "electrons": "48 σ, 52 π, 22 δ, 4 φ", "spin": 2, "S²": 2.42, "highest_filled_level_eV": -4.36, "dipole_D": 0.9, "spin_in_other_methods": {"Hartree–Fock": 4, "MP2": 0}, "next_configuration_eV": 0.12, "starts_tried": 35}, {"distance_Å": 2.4, "screening": -9.09e-05, "electrons": "47 σ, 53 π, 22 δ, 4 φ", "spin": 4, "S²": 6.39, "highest_filled_level_eV": -4.08, "dipole_D": 2.4, "spin_in_other_methods": {"LDA": 2, "PBE0": 2, "ωB97M-V": 2, "MP2": 2, "CCSD(T)": 2}, "next_configuration_eV": 0.06, "starts_tried": 33}]}, "convergence_with_the_basis": [{"distance_Å": 0.6, "r²SCAN_eV": {"double_zeta": 2286.8, "triple_zeta": 2259.8, "quadruple_zeta": 2251.9}, "triple_over_quadruple_in_%": 0.4}, {"distance_Å": 1.0, "r²SCAN_eV": {"double_zeta": 303.5, "triple_zeta": 297.2, "quadruple_zeta": 295.2}, "triple_over_quadruple_in_%": 0.7}, {"distance_Å": 1.5, "r²SCAN_eV": {"double_zeta": 36.36, "triple_zeta": 35.67, "quadruple_zeta": 35.37}, "triple_over_quadruple_in_%": 0.9}, {"distance_Å": 1.8, "r²SCAN_eV": {"double_zeta": 7.689, "triple_zeta": 7.435, "quadruple_zeta": 7.337}, "triple_over_quadruple_in_%": 1.3}], "against_VASP": {"about": "How close VASP's PAW files can come. These are other runs than those above: r²SCAN without spin and with Fermi smearing of 0.3 eV, for the pair and its atoms, so that both codes treat spin and occupations alike. The values are free energies. VASP had its PBE-made files, a cubic box of 11 Å and the stated cutoff. Its error is against PySCF with all electrons, and includes those of its frozen cores, its overlapping spheres, its cutoff and its box, and that of PySCF's basis. The box's reached 3.5% in tests with Cs, at 3 eV. VASP's error is given as a percentage only where the all-electron repulsion is over 3 eV. A null is a run that didn't converge or finish, as VASP's may not where its spheres overlap far.", "values": [{"distance_Å": 1.1, "all_electrons_eV": 188.6, "VASP_eV": {"Sb and Re at 400 eV": 56.97, "Sb and Re_pv at 400 eV": 70.69, "Sb_sv_GW and Re_sv_GW at 900 eV": 207.9}, "error_in_%": {"Sb and Re at 400 eV": -69.8, "Sb and Re_pv at 400 eV": -62.5, "Sb_sv_GW and Re_sv_GW at 900 eV": 10.2}}, {"distance_Å": 1.2, "all_electrons_eV": 121.7, "VASP_eV": {"Sb and Re at 400 eV": 44.98, "Sb and Re_pv at 400 eV": 55.02, "Sb_sv_GW and Re_sv_GW at 900 eV": 129.9}, "error_in_%": {"Sb and Re at 400 eV": -63.1, "Sb and Re_pv at 400 eV": -54.8, "Sb_sv_GW and Re_sv_GW at 900 eV": 6.7}}, {"distance_Å": 1.3, "all_electrons_eV": 78.65, "VASP_eV": {"Sb and Re at 400 eV": 35.2, "Sb and Re_pv at 400 eV": 42.91, "Sb_sv_GW and Re_sv_GW at 900 eV": 81.75}, "error_in_%": {"Sb and Re at 400 eV": -55.2, "Sb and Re_pv at 400 eV": -45.4, "Sb_sv_GW and Re_sv_GW at 900 eV": 3.9}}, {"distance_Å": 1.4, "all_electrons_eV": 50.8, "VASP_eV": {"Sb and Re at 400 eV": 26.95, "Sb and Re_pv at 400 eV": 32.77, "Sb_sv_GW and Re_sv_GW at 900 eV": 51.79}, "error_in_%": {"Sb and Re at 400 eV": -46.9, "Sb and Re_pv at 400 eV": -35.5, "Sb_sv_GW and Re_sv_GW at 900 eV": 2.0}}, {"distance_Å": 1.5, "all_electrons_eV": 32.17, "VASP_eV": {"Sb and Re at 400 eV": 19.66, "Sb and Re_pv at 400 eV": 23.82, "Sb_sv_GW and Re_sv_GW at 900 eV": 32.44}, "error_in_%": {"Sb and Re at 400 eV": -38.9, "Sb and Re_pv at 400 eV": -25.9, "Sb_sv_GW and Re_sv_GW at 900 eV": 0.9}}, {"distance_Å": 1.6, "all_electrons_eV": 19.2, "VASP_eV": {"Sb and Re at 400 eV": 13.0, "Sb and Re_pv at 400 eV": 15.82, "Sb_sv_GW and Re_sv_GW at 900 eV": 19.3}, "error_in_%": {"Sb and Re at 400 eV": -32.3, "Sb and Re_pv at 400 eV": -17.6, "Sb_sv_GW and Re_sv_GW at 900 eV": 0.5}}, {"distance_Å": 1.8, "all_electrons_eV": 4.137, "VASP_eV": {"Sb and Re at 400 eV": 2.678, "Sb and Re_pv at 400 eV": 3.756, "Sb_sv_GW and Re_sv_GW at 900 eV": 4.132}, "error_in_%": {"Sb and Re at 400 eV": -35.3, "Sb and Re_pv at 400 eV": -9.2, "Sb_sv_GW and Re_sv_GW at 900 eV": -0.1}}, {"distance_Å": 2.0, "all_electrons_eV": -2.351, "VASP_eV": {"Sb and Re at 400 eV": -2.747, "Sb and Re_pv at 400 eV": -2.443, "Sb_sv_GW and Re_sv_GW at 900 eV": -2.382}}, {"distance_Å": 2.2, "all_electrons_eV": -4.643, "VASP_eV": {"Sb and Re at 400 eV": -4.759, "Sb and Re_pv at 400 eV": -4.691, "Sb_sv_GW and Re_sv_GW at 900 eV": -4.661}}, {"distance_Å": 2.4, "all_electrons_eV": -4.989, "VASP_eV": {"Sb and Re at 400 eV": -5.012, "Sb and Re_pv at 400 eV": -4.997, "Sb_sv_GW and Re_sv_GW at 900 eV": -4.99}}]}, "notes_on_the_results": {"doubts": ["At 2.4 Å a coupled-cluster amplitude is over 0.25, so one determinant describes the pair poorly, and MP2 and CCSD(T) are less sure there."]}, "run_times": ["a free atom's levels in PySCF, in r²SCAN and then Hartree–Fock, to choose its frozen core, 2 runs (1 atoms): 17 to 19 s each on 16 vCPUs (AMD EPYC).", "all-electron runs of a free atom in PySCF: a search of its configurations in r²SCAN, and then LDA, PBE0, ωB97M-V, Hartree–Fock, MP2 and CCSD(T), 2 runs (1 atoms): 137 to 233 s each on 16 vCPUs (AMD EPYC).", "all-electron runs of the pair at each distance in PySCF: a search of its configurations in r²SCAN, and then LDA, PBE0, ωB97M-V, Hartree–Fock, MP2 and CCSD(T) (2 atoms): 11,867 s on 32 vCPUs (Intel Xeon).", "a search of the pair's configurations, in all-electron Hartree–Fock in PySCF (2 atoms): 4,866 s on 32 vCPUs (AMD EPYC).", "all-electron runs of a free atom in PySCF, from each high-spin filling of its s and d orbitals: r²SCAN, LDA, PBE0, ωB97M-V, Hartree–Fock, MP2 and CCSD(T) (1 atoms): 267 s on 16 vCPUs (Intel Xeon).", "all-electron r²SCAN single points without spin in PySCF, of the pair and its atoms (2 atoms): 408 s on 16 vCPUs (AMD EPYC)."]}